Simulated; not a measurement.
{"formula": "Ag2In2GeSe6", "space_group": "Cc", "property": "Seebeck coefficient against doping and temperature", "of": {"carriers": "electrons"}, "method": {"name": "Boltzmann equation at a constant relaxation time, on HSE06's bands with spin–orbit coupling, as our own script fitted them to its levels and r²SCAN's", "program": "The DFT code and BoltzTraP2 26.3.1", "known_error": "In our tests on 16 doped crystals with gaps under 1 eV in r²SCAN, it missed 66 measured coefficients by 20 μV/K in the median, and nine in ten by under 70. Our checks add no k-points between the lines that a note describes, so a value can occasionally be off by several times what they show, above all where many bands cross near an edge, as in a supercell."}, "notes": ["Each mass is that of one parabolic band with as many electrons and the same conductivity or Seebeck coefficient.", "The values without an axis are for grains of all orientations side by side. In so low a symmetry the axes are the conductivity's principal ones, which are found anew at each doping and temperature.", "While one sign of carrier conducts, the coefficient depends on how the relaxation time changes with energy, and not on its length. The second set of values has scattering in proportion to the density of states, which in doped crystals missed measurements by more, nearly always falling short, and sometimes had the wrong sign.", "The highest power factor is sought among the dopings of 10¹⁷ to 10²¹ per cm³ that give the coefficient the carriers' own sign, and leave the Fermi level within 0.5 eV of the gap.", "Doping only moves the Fermi level in the static crystal's bands, which is crude at 10²¹ per cm³. Phonon drag and polarons are left out, and whether the crystal can be so doped or so heated isn't calculated.", "The remaining notes are on the crystal's structure and ground state.", "r²SCAN+rVV10 puts Cu's and Ag's filled d levels too high, so such a compound's gap is typically 0.6 to 1.1 eV too narrow, and can close."], "caution": "Some of these results are doubtful; see the notes after them.", "values": {"net_doping_per_cm3": [1e+18, 1e+19, 1e+20, 1e+21], "seebeck_coefficient_microvolt_per_K": {"300 K": [-282, -114, -33, null], "600 K": [-376, -190, -66, null], "900 K": [-435, -244, -98, null]}, "seebeck_coefficient_with_scattering_by_density_of_states_microvolt_per_K": {"300 K": [-232, -72, -10, null], "600 K": [-317, -134, -23, null], "900 K": [-370, -180, -40, null]}, "seebeck_coefficient_by_axis_microvolt_per_K": {"best conducting": {"300 K": [-282, -114, -33, null], "600 K": [-376, -190, -66, null], "900 K": [-435, -244, -98, null]}, "second": {"300 K": [-282, -114, -33, null], "600 K": [-376, -190, -66, null], "900 K": [-435, -245, -98, null]}, "third": {"300 K": [-281, -113, -32, null], "600 K": [-375, -189, -65, null], "900 K": [-434, -243, -97, null]}}, "conductivity_over_relaxation_time_1e18_per_ohm_m_s": {"300 K": [0.14, 1.3, 9.3, null], "600 K": [0.12, 1.2, 9.1, null], "900 K": [0.11, 1.1, 8.8, null]}, "conductivity_over_relaxation_time_by_axis_1e18_per_ohm_m_s": {"best conducting": {"300 K": [0.15, 1.4, 10, null], "600 K": [0.14, 1.3, 10, null], "900 K": [0.12, 1.2, 9.7, null]}, "second": {"300 K": [0.14, 1.3, 9.3, null], "600 K": [0.12, 1.2, 9.1, null], "900 K": [0.11, 1.1, 8.8, null]}, "third": {"300 K": [0.12, 1.2, 8.3, null], "600 K": [0.11, 1.1, 8.1, null], "900 K": [0.1, 0.98, 7.8, null]}}, "undoped_seebeck_coefficient_microvolt_per_K": {"900 K": -624}, "undoped_seebeck_coefficient_with_scattering_by_density_of_states_microvolt_per_K": {"900 K": -737}, "undoped_seebeck_coefficient_by_axis_microvolt_per_K": {"best conducting": {"900 K": -664}, "second": {"900 K": -626}, "third": {"900 K": -577}}, "undoped_conductivity_over_relaxation_time_1e18_per_ohm_m_s": {"900 K": 0.0016}, "undoped_conductivity_over_relaxation_time_by_axis_1e18_per_ohm_m_s": {"best conducting": {"900 K": 0.0018}, "second": {"900 K": 0.0016}, "third": {"900 K": 0.0015}}, "undoped_carriers_of_each_sign_per_cm3": {"900 K": 1.3e+16}, "fermi_level_above_the_conduction_band_bottom_eV": {"300 K": [-0.01, 0.08, 0.32, null], "600 K": [-0.09, 0.05, 0.31, null], "900 K": [-0.2, 0.0, 0.29, null]}, "conductivity_mass_in_electron_masses": {"300 K": [0.2, 0.22, 0.3, null], "600 K": [0.23, 0.24, 0.31, null], "900 K": [0.25, 0.26, 0.32, null]}, "seebeck_mass_in_electron_masses": {"300 K": [0.19, 0.2, 0.24, null], "600 K": [0.2, 0.2, 0.24, null], "900 K": [0.21, 0.22, 0.25, null]}, "highest_power_factor_over_relaxation_time_1e10_W_per_m_K2_s": {"300 K": 1.7, "600 K": 4.6, "900 K": 8.6}, "doping_at_that_power_factor_per_cm3": {"300 K": 7e+18, "600 K": 2e+19, "900 K": 5e+19}, "seebeck_coefficient_at_that_power_factor_microvolt_per_K": {"300 K": -137, "600 K": -136, "900 K": -128}, "gap_of_these_bands_eV": 1.34}, "structure": {"cell": {"a": 12.758, "b": 7.512, "c": 12.707, "beta": 109.69}, "sites": [["Ag", "4a", 0, 0.0906, 0], ["Ag", "4a", 0.2044, 0.2883, 0.6659], ["In", "4a", 0.0231, 0.4051, 0.3102], ["In", "4a", 0.3406, 0.0632, 0.0084], ["Ge", "4a", 0.2747, 0.2364, 0.2502], ["Se", "4a", 0.0135, 0.2612, 0.4942], ["Se", "4a", 0.1953, 0.0082, 0.8072], ["Se", "4a", 0.1967, 0.2666, 0.0567], ["Se", "4a", 0.2305, 0.4863, 0.3374], ["Se", "4a", 0.3941, 0.2347, 0.6217], ["Se", "4a", 0.4674, 0.2455, 0.2949]], "relaxed_in": "r²SCAN+rVV10", "starting_structure": "a measured one from the Crystallography Open Database"}, "ground_state": {"method": "r²SCAN+rVV10", "program": "dft", "energy_above_hull_meV_per_atom": 7, "magnetic_order": "none"}, "notes_on_the_results": {"notes": ["The bands are r²SCAN's, corrected by a fit to HSE06's own levels at 34 k-points. Near the edges the fit misses a point that is left out of it by about 4 meV, on average.", "The bands have a gap of 1.34 eV, against a gap of 0.80 eV in r²SCAN with spin–orbit coupling.", "Within 0.3 eV of their bottom, the conduction bands have minima at Γ (one valley).", "The sums count the calculated bands' states within 1.2 eV of the band edges, with BoltzTraP2's limit on the Fermi function's argument (fd._FD_XMAX) set to 60. For the second set, our script finds the mean squared velocity at each energy in bins of 0.005 meV, on up to eight randomly shifted k-meshes.", "BoltzTraP2 interpolated the bands from 359 k-points that symmetry leaves distinct, and misses further points near the edges by about 2 meV. The crystal's lattice planes lie up to 12.0 Å apart, so each k-point near a band edge was put on a line of 12 across the zone, at right angles to those planes. As a check, the sums were repeated with lines of half as many, and with a Fourier series that is smoother from one line to the next, each time with other random shifts. That changes the given tables of Seebeck coefficients and conductivities by 3% or less, with a coefficient's size taken as at least 86 μV/K and at most 500.", "The undoped values hang on the gap, and the coefficient above all on the assumption that electrons and holes have the same relaxation time. At 900 K they hold only for a perfect crystal, since a real one's defects can outnumber so few carriers. At 300 and 600 K so few carriers cross the gap that they aren't given.", "A null Seebeck coefficient at one doping is where the Fermi level would lie over 0.5 eV beyond the gap, which wasn't calculated."]}, "run_times": {"this_property": ["r²SCAN single point (22 atoms, 18 k-points): 42 s on 4 vCPUs (AMD EPYC).", "r²SCAN single point (22 atoms, 75 k-points): 28 s on 16 vCPUs (AMD EPYC).", "r²SCAN single point with band energies, 2 runs (22 atoms, 48 k-points): 23 s (bands at 5 k-points) and 80 s (bands at 87 k-points) on 16 vCPUs (AMD EPYC).", "r²SCAN+SOC single point with band energies, 7 runs (22 atoms, 32 k-points): from 67 s (bands at 21 k-points) to 3.7 min (bands at 24 k-points) on 16 vCPUs, summing to 13 min.", "Gaussian-process model of a hybrid's correction to the bands, 3 runs: 1 to 2 s each on 4 vCPUs (AMD EPYC), summing to 5 s.", "HSE06+SOC single point with band energies, 5 runs (22 atoms, 9 k-points, bands at 6 k-points, light settings): 6.6 to 9.1 min each on 32 vCPUs (Intel Xeon), summing to 41 min.", "r²SCAN+SOC single point with band energies, 6 runs (22 atoms, 32 k-points, bands at 43 k-points): 2.8 to 8.2 min each on 16 vCPUs (Intel Xeon), summing to 33 min.", "BoltzTraP2, band interpolation and Boltzmann transport, 3 runs (22 atoms, 28 bands): from 19 s (359 irreducible k-points) to 25 s (248 irreducible k-points) on 4 vCPUs (Intel Xeon), summing to 68 s.", "BoltzTraP2, band interpolation and search for valleys (22 atoms, 28 bands, 107 irreducible k-points): 3 s on 4 vCPUs (Intel Xeon).", "Together these used 35 vCPU-hours."]}}